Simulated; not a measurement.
{"formula": "Y2CoSi", "space_group": "P2_1/m", "property": "electric field gradients and quadrupole couplings", "method": {"name": "r²SCAN", "program": "dft", "known_error": "In our tests on 74 crystals, none a known magnet or with a U, 83 quadrupole couplings lay typically 10% from the measured ones, but small ones can be far off, and in four salts with nearly degenerate d orbitals Fe's Mössbauer splittings were mostly 1.6 to 3 times too large."}, "notes": ["The gradients are for atoms at rest. Vzz is the tensor's principal value of largest size. A coupling is the size of eQVzz/h, for the isotope's tabulated quadrupole moment Q (Stone, IAEA, INDC(NDS)-0833, 2021). A site's number counts its element's sites in the structure's order.", "The gradients are those of the magnetic state, whose order, uneven filling of the orbitals or slight distortion can give a site a gradient or an asymmetry that the structure's symmetry forbids. Where it makes a site's atoms differ, the largest is given. An NQR line leaves out the hyperfine field of that order, which would split it.", "The remaining notes are on the crystal's structure and ground state.", "r²SCAN puts the magnetic metals Cr, Fe and Co too low in energy beside many of their compounds, so one that has been made can seem unstable, most of all where that element is among its competing phases.", "r²SCAN can give a metal moments that are too large, or that the real one lacks, and can choose the wrong order."], "caution": "Some of these results are doubtful; see the notes after them.", "structure": {"cell": {"a": 5.794, "b": 4.078, "c": 7.94, "beta": 113.23}, "sites": [["Y", "2e", 0.2014, 0.25, 0.4192], ["Y", "2e", 0.718, 0.25, 0.9374], ["Co", "2e", 0.1538, 0.25, 0.7776], ["Si", "2e", 0.6451, 0.25, 0.2891]], "relaxed_in": "r²SCAN", "starting_structure": "a calculated one from the Alexandria database"}, "values": {"sites": {"Y1": {"Vzz_1e21_V_per_m2": -1.97, "asymmetry": 0.1}, "Y2": {"Vzz_1e21_V_per_m2": -2.08, "asymmetry": 0.66}, "Co": {"Vzz_1e21_V_per_m2": 7.47, "asymmetry": 0.52, "Vzz_axis": "at 90° to its shortest bond (to Si)", "isotope": "59Co", "quadrupole_coupling_size_MHz": 75.9, "highest_NQR_line_MHz": 15.8}, "Si": {"Vzz_1e21_V_per_m2": 1.68, "asymmetry": 0.22}}}, "ground_state": {"method": "r²SCAN", "program": "dft", "energy_above_hull_meV_per_atom": 88, "magnetic_order": "antiferromagnetic"}, "notes_on_the_results": {"notes": ["By Löwdin's projections, Co's d orbitals hold 7.82 electrons, and dxy + dx²−y² − (dxz + dyz)/2 − dz² is −0.04, with z along the axis of Vzz. These counts move charge from anions to cations, so they compare only between sites with like neighbours, and to about 0.03 electron. A positive imbalance makes Vzz more positive, but uneven p orbitals, which aren't counted, often outweigh it.", "At Y1, Y2 and Si, a coarser mesh of k-points may change the gradient by up to a quarter, or by 0.04 × 10²¹ V/m² where it is small.", "The remaining notes are on the crystal's structure and ground state.", "Another structure of this formula, one from OQMD in space group Amm2, lies 16 meV per atom below the crystal."]}, "run_times": {"this_property": ["r²SCAN single point with electric field gradients, 2 runs (8 atoms, spin-polarised): 90 s (1,056 k-points) and 3.2 min (2,304 k-points) on 16 vCPUs (AMD EPYC).", "r²SCAN single point (8 atoms, 528 k-points, spin-polarised): 48 s on 16 vCPUs (AMD EPYC).", "Together these used 89 vCPU-minutes."]}}